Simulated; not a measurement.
{"property": "core-level binding energies and their shifts (XPS)", "surface": "bare Ge(100), with buckled dimers (p(2×2))", "species": "SiH(NMe2)3 (tris(dimethylamino)silane), adsorbed whole. 2 of its N are each bonded to 1 Ge of the surface.", "structure_from": "r²SCAN+rVV10 in our DFT code relaxed it, after a search with a learned potential. It's the lowest structure found in which the adsorbate stays whole, and its reactions, which may lead lower, weren't searched for. In that functional it lies at -1.58 eV from the clean slab and the free adsorbate.", "series": ["Core levels after adsorption of the dimethylaminosilanes on bare Ge(100), with buckled dimers (p(2×2)), changing the number of amino groups", "Core levels after adsorption of SiH(NMe2)3 on the bare (100) faces of group IV, changing the crystal", "Core levels after adsorption of SiH(NMe2)3 on Ge(100), changing how the surface is ended"], "slab": "The slab was cut from the bulk crystal, with 7 atomic layers and an H-capped back. The lowest 2 layers and their H are held. Here its cell has 56 Ge, 35 H, Si, 6 C and 3 N in all, on 1.28 nm², which makes 0.78 of the added species per nm². The p(2×2) buckling stands in for the real face's closely related c(4×2).", "definition": "A binding energy is the energy that takes one electron out of that atom's core shell, with the other electrons relaxed and the nuclei held, as in the main line of an X-ray photoelectron spectrum (XPS). It counts from the clean face's vacuum level, with the substrate's own lines held where they are on the clean face, as spectra are aligned in practice. A measured spectrum counts from the sample's Fermi level, and so lies several eV lower, so it's the distances between the lines here, the substrate's included, that compare with one. A shift is this line less the other, so that a positive one is a higher binding energy. Its initial-state part is the change in the depth of the shell's Kohn–Sham level without a hole, and its final-state part is the rest, which is negative where the hole is better screened. Satellites, multiplets and vibrations are left out.", "method": "Plane-wave PAW DFT in VASP 6.6.1, in r²SCAN, HSE06 and PBEsol, all on that one structure, with a cutoff of 450 eV, real-space projectors, Gaussian smearing of 0.05 eV, a shifted 2×2 mesh, and the Coulomb kernel cut off across the vacuum. The PAW files are Ge_d, H, Si_GW, C and N_GW. Each energy is the difference of two self-consistent total energies, with and without the hole (ΔSCF). The hole is spherical and has no spin, and the rest of the core is frozen. The runs have no spin. The electron leaves the slab. Our own classical correction turns the thin slab, with a hole in every cell, into a thick solid with one hole. It treats the hole as a charge in a layered dielectric (after Komsa and Pasquarello, Phys. Rev. Lett. 110, 095505, 2013), whose permittivity is the slab's own answer to a field in r²SCAN. With a hole the bands' fillings are held, with few or no empty bands, so VASP's warnings of too few bands and of their order are expected. The energy is minimised until a step gains under 3 meV, or for at most 16 steps (twice, if those still gain over 30), in PBEsol from the ground state's orbitals, and then in each other functional from the last one's. That aims at the state which grows out of the ground state, though where the hole pulls an empty level down, electrons can drift into it. Ge's 3d shell is in the valence, so a hole in its 3p shell stands in for one in 3d. HSE06 took one point of that mesh, plus r²SCAN's change from there to the whole mesh. Charges are Bader's, from critic2, and count the hole's own. They're only a rough guide to a shift, since a hole makes its atom's basin swell, and the border between two atoms of one element moves easily. So a species' gain of Bader electrons overstates what the hole draws from the slab, most of all where its atom is bonded to the surface. A bond here is a distance within about 0.4 Å of the sum of two covalent radii.", "scale": "The calculation gives only differences, so each functional is made to match one measured line of each element, which no shift depends on: Si 2p3/2 at 107.1 eV in SiH4 gas (our estimate from the 107.3 eV that Ozaki et al., 2016 give for Si 2p, which we take for the doublet's centre); N 1s at 405.52 eV in NH3 gas (as given by Jana and Herbert, 2023); C 1s at 290.84 eV in CH4 gas (as given by Wang and Chong, 2025); Ge 3d5/2 at 36.85 eV in GeH4 gas (our estimate from the unresolved doublet's 36.9 eV in Perry and Jolly, 1973, on a later calibration).", "known_errors": "Our lab check was on bare and ended faces of Si, Ge, diamond and SiC, small organic molecules on Si and Ge, and bare III–V faces. r²SCAN missed 31 measured shifts between two lines of one element in one sample by 0.12 eV on average, or 25% of their mean size (HSE06 by 0.12 eV and PBEsol by 0.14 eV), and by 0.6 at most, and had the right sign in 24 of the 25 of 0.2 eV or more. It missed 6 distances between lines of unlike elements by 0.17 eV on average, or 0.06% (HSE06 by 0.16 eV and PBEsol by 0.24 eV), and by 0.3 at most. In a change of those from one species or surface to another it missed by 0.23 eV, or 25% of the changes' mean size. That met our own marks. It had no case like this one, with such a species on this sort of substrate, so these values' errors may be larger. On the molecules by which we chose the PAW files, r²SCAN's shifts differed on average from those of all-electron PySCF, whose whole core relaxes, by 0.18 eV for Si (7%; 6 molecules; 0.11 eV in the final-state part alone), 0.04 eV for N (1%; 8 molecules; 0.02 eV in the final-state part alone), 0.05 eV for C (1%; 10 molecules; 0.03 eV in the final-state part alone) and 0.04 eV for Ge (1%; 5 molecules; 0.10 eV in the final-state part alone). In tests on a few insulators and semiconductors, a line moved by 0.03 eV on average and 0.16 at most with the holes twice as far apart, at the same coverage (21 holes, in PBEsol); by 0.03 eV on average and 0.10 at most with a thicker slab (9 holes, in PBEsol); by 0.01 eV on average and 0.08 at most with a finer k-mesh (15 holes, in PBEsol); by 0.03 eV on average and 0.13 at most with a cutoff of 600 eV and exact projectors (9 holes, in r²SCAN). No shift of a surface species from a free molecule was checked against measurements, and such a one also has the error of the face's vacuum level. The lines are for this coverage, and include the field of the species in the other cells. In three PBEsol tests outside metals, a quarter of the coverage moved a line by 0.14 to 0.37 eV, or 14 to 27% of the species' change to the vacuum level. A line also depends on its structure: bonds 0.02 Å shorter moved one molecule's Hf 4f by 0.22 eV.", "substrate": {"about": "Its own lines are of a hole on one atom near the clean slab's middle, which is only 4 Å under its outermost atoms, moved by their initial-state shifts to the mean of that element's atoms there.", "binding_energy_eV": {"Ge 3d5/2": {"r²SCAN": 33.8, "HSE06": 33.82, "PBEsol": 33.82}}, "standard_deviation_of_those_atoms'_levels_in_r²SCAN_eV": {"Ge": 0.07}, "electronic_permittivity_in_the_slab's_middle_in_r²SCAN": 15.9, "change_of_the_vacuum_level_from_the_clean_face's_in_r²SCAN_eV": -1.73}, "lines": [{"line": "Si 2p3/2", "atom": "Si1", "which_is": "Si in SiH(NMe2)3, bonded to H and 3 N", "atoms_like_it_with_itself": 1, "bond_lengths_ang": {"H": [1.47], "N": [1.7, 1.81, 1.81]}, "height_over_the_clean_face's_outermost_heavy_atom_ang": 2.0, "binding_energy_eV": {"r²SCAN": 107.44, "HSE06": 107.46, "PBEsol": 107.21}, "shifts": [{"from": "free SiH(NMe2)3's Si bonded to H and 3 N", "eV": {"r²SCAN": 1.28, "HSE06": 1.26, "PBEsol": 1.13}, "initial-state_part_in_r²SCAN_eV": 3.05, "final-state_part_in_r²SCAN_eV": -1.77}], "in_r²SCAN": {"bader_charge_without_and_with_the_hole_e": [2.92, 2.51], "species'_gain_of_bader_electrons_with_the_hole": 0.28, "correction_for_the_hole's_images_already_included_eV": 2.76}}, {"line": "N 1s", "atom": "N2", "which_is": "N in SiH(NMe2)3, bonded to 2 C and Si, and to Ge of the surface", "atoms_like_it_with_itself": 2, "bond_lengths_ang": {"C": [1.48, 1.49], "Si": [1.81], "surface Ge": [2.19]}, "height_over_the_clean_face's_outermost_heavy_atom_ang": 1.3, "binding_energy_eV": {"r²SCAN": 405.1, "HSE06": 405.12, "PBEsol": 405.1}, "shifts": [{"from": "free SiH(NMe2)3's N bonded to 2 C and Si", "eV": {"r²SCAN": 1.35, "HSE06": 1.33, "PBEsol": 1.19}, "initial-state_part_in_r²SCAN_eV": 3.64, "final-state_part_in_r²SCAN_eV": -2.29}], "in_r²SCAN": {"bader_charge_without_and_with_the_hole_e": [-1.49, -1.33], "species'_gain_of_bader_electrons_with_the_hole": 0.29, "range_of_the_like_atoms'_initial-state_shifts_from_this_one_eV": [0.0, 0.08], "correction_for_the_hole's_images_already_included_eV": 2.64}}, {"line": "C 1s", "atom": "C3", "which_is": "C in SiH(NMe2)3, bonded to 3 H and N", "atoms_like_it_with_itself": 6, "bond_lengths_ang": {"H": [1.09, 1.1, 1.1], "N": [1.45]}, "height_over_the_clean_face's_outermost_heavy_atom_ang": 4.6, "binding_energy_eV": {"r²SCAN": 292.15, "HSE06": 292.13, "PBEsol": 292.01}, "shifts": [{"from": "free SiH(NMe2)3's C bonded to 3 H and N", "eV": {"r²SCAN": 1.02, "HSE06": 0.99, "PBEsol": 0.89}, "initial-state_part_in_r²SCAN_eV": 2.11, "final-state_part_in_r²SCAN_eV": -1.09}], "in_r²SCAN": {"bader_charge_without_and_with_the_hole_e": [0.51, -0.73], "species'_gain_of_bader_electrons_with_the_hole": 0.2, "range_of_the_like_atoms'_initial-state_shifts_from_this_one_eV": [-0.08, 0.2], "correction_for_the_hole's_images_already_included_eV": 3.29}}, {"line": "N 1s", "atom": "N4", "which_is": "N in SiH(NMe2)3, bonded to 2 C and Si", "atoms_like_it_with_itself": 1, "bond_lengths_ang": {"C": [1.45, 1.45], "Si": [1.7]}, "height_over_the_clean_face's_outermost_heavy_atom_ang": 3.7, "binding_energy_eV": {"r²SCAN": 404.84, "HSE06": 404.81, "PBEsol": 404.87}, "shifts": [{"from": "free SiH(NMe2)3's N bonded to 2 C and Si", "eV": {"r²SCAN": 1.09, "HSE06": 1.02, "PBEsol": 0.95}, "initial-state_part_in_r²SCAN_eV": 2.39, "final-state_part_in_r²SCAN_eV": -1.3}], "in_r²SCAN": {"bader_charge_without_and_with_the_hole_e": [-1.57, -1.35], "species'_gain_of_bader_electrons_with_the_hole": 0.23, "correction_for_the_hole's_images_already_included_eV": 3.1}}, {"line": "Ge 3d5/2", "atom": "Ge5", "which_is": "surface Ge bonded to 3 Ge, and to N of the species", "atoms_like_it_with_itself": 2, "bond_lengths_ang": {"Ge": [2.44, 2.5, 2.56], "species N": [2.19]}, "height_over_the_clean_face's_outermost_heavy_atom_ang": -0.6, "binding_energy_eV": {"r²SCAN": 34.28, "HSE06": 34.37, "PBEsol": 34.24}, "shifts": [{"from": "the substrate's own line", "eV": {"r²SCAN": 0.49, "HSE06": 0.55, "PBEsol": 0.42}, "initial-state_part_in_r²SCAN_eV": 0.39, "final-state_part_in_r²SCAN_eV": 0.1}], "in_r²SCAN": {"bader_charge_without_and_with_the_hole_e": [0.24, 0.02], "range_of_the_like_atoms'_initial-state_shifts_from_this_one_eV": [0.0, 0.12], "correction_for_the_hole's_images_already_included_eV": 2.37}}], "agreement_of_the_functionals": {"shifts_whose_sign_they_agree_on": 5, "shifts_whose_sign_they_disagree_on": 0, "their_mean_span": "0.14 eV, or 14% of the shifts' mean size"}, "clean_face's_top_atoms'_binding_energies_in_r²SCAN_eV": ["Ge bonded to 3 Ge, 0.0 Å deep: 33.29", "Ge bonded to 4 Ge, 1.6 Å deep: 33.65", "Ge bonded to 3 Ge, 0.8 Å deep: 33.86"], "structure": {"about": "In Å, with z along the outward normal. The atoms with lines are numbered, and the rest of the species and the slab's nearest atoms follow.", "cell_ang": [[11.313, 0.0, 0.0], [0.0, 11.313, 0.0], [0.0, 0.0, 25.0]], "atoms": ["Si1 0.00 0.00 0.00", "N2 0.67 1.53 -0.70", "C3 0.59 -0.56 2.63", "N4 -0.21 0.18 1.68", "Ge5 1.66 1.14 -2.61", "H 1.01 -1.04 -0.22", "C -1.16 1.08 2.31", "H -1.85 0.54 2.96", "H -1.75 1.62 1.57", "H -0.64 1.83 2.93", "H 1.28 -1.23 2.12", "H -0.05 -1.17 3.29", "H 1.18 0.12 3.27", "C -0.24 2.68 -0.91", "C 1.78 1.95 0.21", "H -0.94 2.47 -1.72", "H 0.36 3.55 -1.22", "H -0.78 2.94 0.00", "H 2.33 2.76 -0.27", "H 2.46 1.12 0.37", "H 1.38 2.30 1.17", "C -2.66 0.32 -1.02", "N -1.54 -0.61 -0.74", "C -2.03 -1.70 0.15", "H -2.39 1.02 -1.81", "H -2.95 0.88 -0.12", "H -3.52 -0.26 -1.36", "H -2.82 -2.24 -0.38", "H -1.22 -2.41 0.36", "H -2.42 -1.30 1.09", "Ge -1.04 -1.63 -2.63", "Ge -0.30 0.36 -3.85", "Ge 2.53 3.27 -3.58", "Ge 3.40 -0.65 -2.02", "Ge -7.04 4.24 -2.03", "Ge 0.64 -3.44 -2.03", "Ge -2.26 -6.14 -2.07", "Ge -3.18 -2.39 -3.64", "Ge -3.24 3.43 -3.62", "Ge -1.86 1.90 -5.01", "Ge 3.79 1.88 -5.18", "Ge 1.08 -1.05 -5.28", "Ge -5.39 2.54 -2.85", "Ge -3.99 -4.54 -2.83"]}, "run_times": ["the ground state of a slab in VASP, in PBEsol and then r²SCAN, with its answer to a field (101 atoms): 1,354 s on 16 vCPUs (Intel Xeon).", "the ground state of a slab in VASP, in PBEsol and then r²SCAN and then HSE06 (101 atoms): 1,706 s on 16 vCPUs (Intel Xeon).", "a core hole of a slab in VASP, in PBEsol and then r²SCAN, 5 runs (101 atoms): 618 to 825 s each on 16 vCPUs (AMD EPYC, Intel Xeon).", "a core hole of a slab in VASP, in PBEsol and then r²SCAN and then HSE06, 5 runs (101 atoms): 1,378 to 2,276 s each on 16 vCPUs (AMD EPYC, Intel Xeon)."]}